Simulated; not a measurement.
{"film": "amorphous Ga–Zn oxide (Ga:Zn = 1:1)", "defect": "an oxygen vacancy", "method": "Plane-wave PAW DFT in VASP 6.6.1, with the potentials In_d, Ga_d_GW, Zn, O and H, at 450 eV, in a periodic amorphous cell of about 72 metal atoms, made self-consistent at the one k-point (¼, ¼, ¼). Each run begins with a rough one in PBEsol, which in a charged cell gives a BRMIX warning, as it starts from neutral atoms. Every run is a single point at a structure that r²SCAN relaxed in our DFT code, in a cell that a learned potential had quenched. A defect's structure is a minimum from a search about one site. It needn't be the lowest there, nor its charge the stable one. The cell has one defect for about 100 O, and a uniform background cancels any charge. Its O are matched to the perfect film's by the least movement, which also names any vacant site, and a distance from the defect is from the nearest of that site and its H. The O K edge is the absorption of X-rays by one O's 1s electron, in the dipole approximation, as the mean of three polarisations. The cell is made self-consistent, without spin, with a whole 1s electron or half of one taken from that O and from the cell, in the meta-GGA r²SCAN or LAK. With that density held, the empty levels are found at four special k-points. A line's energy is its level, plus the cost in total energy of the whole hole in the same functional, plus one constant for each method, which puts crystalline ZnO's highest peak at 537.6 eV, the median of seven published spectra, which span 1.1 eV. Lines are Gaussians, 1 eV wide at half height, and there are no vibrations or excitations of a second electron. Everything is for 528 to 548 eV. The edge is where the cross-section first reaches 0.25 Mb, the mean energy is weighted by it, and a peak is a maximum that stands out by 3% of the highest. An initial-state shift is the depth of r²SCAN's 1s level with no hole, less the mean in the perfect cell. For that, the levels of the half of the atoms that lie furthest from the defect are aligned with the perfect cell's. The O is the hydroxyl's, or at a vacancy the one within 4 Å whose level the vacancy changes most, up or down. It's compared with the O at the same site of the perfect film. A film's spectrum would be the mean over all its O. In, Ga and Zn count as bonded to O within 2.65, 2.35 and 2.5 Å, and to H within 2.45, 2.2 and 2.25, and H to O within 1.3.", "film's_making": "The film is modelled by 8 cubic, periodic and stoichiometric cells of 162 atoms, with no surface and no hydrogen of their own. A learned potential cooled each from a melt, at 10 K/ps from 1,900 to 700 K, at no pressure. r²SCAN relaxed the cells to zero pressure, though a cube keeps a shear stress of about 1 GPa, and aged them: it put a vacancy (neutral, and +2) or a proton at each O, or a hydride beside each metal atom, relaxed, undid that and relaxed again, and kept any form that was over 0.04 eV lower with no O–O or metal–metal bond. A wider search can still find lower ones. A sputtered or ALD film isn't made so, and its structure may differ.", "known_errors": "At three sites in r²SCAN with a whole hole, a 3×3×3 mesh in place of the four k-points changed the cross-section by 1% on average, and moved the edge and peaks by at most 0.1 eV, though a faint peak can come or go. No larger cell was tried, and no second code has repeated a spectrum.", "lab_check": "Six measured peaks of crystalline β-Ga₂O₃, In₂O₃ and Mg(OH)₂ were compared with our nearest ones. On the scale that we had fixed beforehand, from the highest peaks of ZnO and MgO, r²SCAN's with a whole hole were 1.0 eV off on average, or 30% of the peaks' spacing, which misses our bar of 15%. That matched different peaks of MgO, so after seeing the spectra we set the scale here on ZnO alone. On it the miss is 0.5 eV (15%) with a whole hole in either functional, which is no fresh test. Half a hole does as well on the oxides, but gives no separate first peak in the hydroxide. The heights weren't checked, and we found no measured spectrum of a film like these or of a defect.", "series": "O K edges: oxygen vacancies in amorphous Ga–Zn oxide (Ga:Zn = 1:1)", "cell": {"name": "cell 3, site 80", "atoms_with_no_defect": "Ga36 Zn36 O90", "side_Å": 12.71, "film's_density_g/cm³": 5.17}, "charge": "0", "metals_about_the_vacant_site_in_the_perfect_film": "Ga2Zn", "atoms_within_4_Å_of_the_defect_or_described_below,_by_their_numbers_in_this_cell,_xyz_in_Å": "the vacant site: 0.00 0.00 0.00; Ga 8: 0.59 -0.50 -1.28; Ga 24: 0.69 -0.58 1.35; Zn 39: -2.12 0.77 0.12; O 157: -2.35 -1.22 0.64; O 76: -0.57 -0.63 2.71; O 83: 1.46 0.96 -2.24; O 101: -0.63 -0.84 -2.69; O 125: 1.50 -2.18 -1.42; O 102: 2.01 0.40 2.23; O 143: 0.88 -2.49 1.49; O 115: -1.76 1.79 1.74; O 118: -1.66 2.24 -1.35; Zn 55: 0.20 2.58 -1.97; O 100: 1.37 3.05 -0.58; Ga 23: 0.99 -3.44 -0.13; O 111: 3.57 0.40 -0.55; Ga 30: -1.20 0.96 3.31; Zn 67: -2.48 -0.95 -2.54; Ga 33: 2.98 2.13 -0.91; Zn 71: -1.96 -3.23 0.77; Zn 53: -2.61 -1.35 2.62; Zn 52: 3.66 0.78 1.41", "O": "atom 157", "is": "the most changed O within 4 Å", "neighbours_(and_how_many_O_each_metal_has)": "Ga at 1.91 Å (5 O), Zn at 2.01 Å (5 O), Zn at 2.06 Å (4 O), Zn at 2.07 Å (4 O)", "from_the_defect_Å": 2.72, "in_the_perfect_film": "Ga at 1.88 Å (5 O), Zn at 1.96 Å (5 O), Zn at 2.00 Å (4 O), Zn at 2.13 Å (5 O)", "moved_from_there_Å": 0.16, "initial-state_shift_in_r²SCAN_eV": -0.13, "of_which_the_change_from_the_perfect_film_eV": 0.32, "absorption_in_the_perfect_film": {"cross-section_in_Mb_at_every_0.5_eV_from_528_eV": {"r²SCAN, whole hole": "0.00 0.00 0.00 0.00 0.00 0.00 0.02 0.06 0.16 0.29 0.49 0.78 1.06 1.19 1.07 0.86 0.62 0.44 0.44 0.60 0.77 0.81 0.81 0.83 0.85 0.83 0.74 0.62 0.57 0.57 0.56 0.51 0.43 0.36 0.32 0.32 0.32 0.31 0.32 0.34 0.36", "r²SCAN, half a hole": "0.00 0.00 0.00 0.00 0.00 0.02 0.05 0.11 0.19 0.29 0.46 0.66 0.89 1.12 1.14 0.99 0.74 0.55 0.57 0.70 0.80 0.82 0.86 0.96 1.02 1.00 0.90 0.80 0.78 0.81 0.79 0.67 0.56 0.47 0.41 0.39 0.36 0.36 0.39 0.40 0.43", "LAK, whole hole": "0.00 0.00 0.00 0.00 0.00 0.01 0.02 0.08 0.18 0.31 0.52 0.81 1.05 1.13 1.02 0.81 0.56 0.41 0.43 0.59 0.74 0.79 0.78 0.79 0.81 0.79 0.71 0.60 0.54 0.55 0.55 0.51 0.43 0.36 0.32 0.31 0.31 0.30 0.32 0.34 0.35"}, "peaks_in_eV_(and_Mb)": {"r²SCAN, whole hole": "534.5 (1.19), 540.1 (0.86)", "r²SCAN, half a hole": "534.8 (1.16), 540.1 (1.03)", "LAK, whole hole": "534.4 (1.13), 540.0 (0.81)"}, "edge_eV": {"r²SCAN, whole hole": 532.35, "r²SCAN, half a hole": 532.35, "LAK, whole hole": 532.29}, "mean_energy_eV": {"r²SCAN, whole hole": 538.93, "r²SCAN, half a hole": 539.31, "LAK, whole hole": 538.92}}, "absorption_with_the_defect": {"cross-section_in_Mb_at_every_0.5_eV_from_528_eV": {"r²SCAN, whole hole": "0.00 0.00 0.00 0.00 0.00 0.00 0.03 0.12 0.31 0.42 0.51 0.76 1.10 1.30 1.17 0.91 0.64 0.43 0.39 0.52 0.64 0.63 0.62 0.68 0.76 0.76 0.72 0.67 0.61 0.60 0.58 0.55 0.48 0.41 0.35 0.32 0.32 0.32 0.34 0.34 0.34", "r²SCAN, half a hole": "0.00 0.00 0.00 0.00 0.00 0.02 0.08 0.21 0.33 0.38 0.49 0.69 1.00 1.23 1.27 1.13 0.78 0.53 0.55 0.68 0.72 0.69 0.69 0.79 0.85 0.85 0.84 0.79 0.79 0.82 0.81 0.73 0.62 0.50 0.43 0.40 0.39 0.39 0.40 0.39 0.40", "LAK, whole hole": "0.00 0.00 0.00 0.00 0.00 0.01 0.04 0.16 0.33 0.41 0.52 0.78 1.07 1.23 1.11 0.86 0.59 0.40 0.39 0.50 0.59 0.60 0.60 0.64 0.71 0.72 0.71 0.65 0.59 0.57 0.56 0.55 0.49 0.41 0.34 0.32 0.32 0.32 0.33 0.34 0.34"}, "peaks_in_eV_(and_Mb)": {"r²SCAN, whole hole": "534.5 (1.30), 540.2 (0.77)", "r²SCAN, half a hole": "534.8 (1.28), 537.9 (0.72), 540.6 (0.86)", "LAK, whole hole": "534.5 (1.23), 540.3 (0.73)"}, "edge_eV": {"r²SCAN, whole hole": 531.85, "r²SCAN, half a hole": 531.64, "LAK, whole hole": 531.75}, "mean_energy_eV": {"r²SCAN, whole hole": 538.84, "r²SCAN, half a hole": 539.12, "LAK, whole hole": 538.83}}, "change_from_the_perfect_film_eV": {"edge": {"r²SCAN, whole hole": -0.49, "r²SCAN, half a hole": -0.71, "LAK, whole hole": -0.54}, "mean energy": {"r²SCAN, whole hole": -0.09, "r²SCAN, half a hole": -0.19, "LAK, whole hole": -0.09}}, "run_times": ["r²SCAN ground state, with core levels and field gradients, in VASP, 2 runs (161 to 162 atoms): 385 to 600 s each on 16 vCPUs (AMD EPYC, Intel Xeon).", "r²SCAN single point with a core hole, and its absorption at that density, in VASP, 2 runs (161 to 162 atoms): 1,743 to 2,099 s each on 16 vCPUs (AMD EPYC).", "r²SCAN single point with half a core hole, and its absorption at that density, in VASP, 2 runs (161 to 162 atoms): 1,520 to 1,554 s each on 16 vCPUs (Intel Xeon).", "LAK single point with a core hole, and its absorption at that density, in VASP, 2 runs (161 to 162 atoms): 1,352 to 1,635 s each on 16 vCPUs (Intel Xeon).", "LAK ground state, with core levels and field gradients, in VASP, 2 runs (161 to 162 atoms): 584 to 662 s each on 16 vCPUs (AMD EPYC, Intel Xeon)."]}